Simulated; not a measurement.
{"formula": "Y3Mg3Rh2Pt", "space_group": "P-62m", "property": "electric field gradients and quadrupole couplings", "method": {"name": "r²SCAN", "program": "dft", "known_error": "These runs use's own PAW data, which differ from the ground state's."}, "notes": ["The gradients are for atoms at rest. Vzz is the tensor's principal value of largest size. A coupling is the size of eQVzz/h, for the isotope's tabulated quadrupole moment Q (Stone, IAEA, INDC(NDS)-0833, 2021).", "Spin–orbit coupling is left out, which can move the gradients at and beside Pt. In our tests it moved some heavy elements' by next to nothing, and Bi's in Bi₂Se₃ by over half.", "We haven't compared a gradient at Pt with measurement, so the known error doesn't cover it."], "caution": "Some of these results are doubtful; see the notes after them.", "structure": {"cell": {"a": 7.31, "c": 4.04}, "sites": [["Y", "3f", 0.4125, 0, 0], ["Mg", "3g", 0.7546, 0, 0.5], ["Rh", "2d", "1/3", "2/3", 0.5], ["Pt", "1a", 0, 0, 0]], "relaxed_in": "r²SCAN", "starting_structure": "a calculated one from the Open Quantum Materials Database"}, "values": {"sites": {"Y": {"Vzz_1e21_V_per_m2": 1.48, "asymmetry": 0.93}, "Mg": {"Vzz_1e21_V_per_m2": 0.65, "asymmetry": 0.94, "isotope": "25Mg", "quadrupole_coupling_size_MHz": 3.13, "highest_NQR_line_MHz": 0.835}, "Rh": {"Vzz_1e21_V_per_m2": 6.42, "asymmetry": 0.0}, "Pt": {"Vzz_1e21_V_per_m2": 9.15, "asymmetry": 0.0, "Vzz_axis": "along c"}}}, "ground_state": {"method": "r²SCAN", "program": "dft", "energy_above_hull_meV_per_atom": 8, "magnetic_order": "none"}, "notes_on_the_results": {"notes": ["At Pt, a coarser mesh of k-points changes the gradient by 7%.", "By Löwdin's projections in the DFT code, Pt's d orbitals hold 9.34 electrons, and dxy + dx²−y² − (dxz + dyz)/2 − dz² is −0.07, with z along the axis of Vzz. These counts move charge from anions to cations, so they compare only between sites with like neighbours, and to about 0.03 electron. A positive imbalance makes Vzz more positive, but uneven p orbitals, which aren't counted, often outweigh it.", "The gradient at Pt is what is left of large parts that cancel.", "At Y, Mg and Rh, a coarser mesh of k-points may change the gradient by up to a quarter, or by 0.04 × 10²¹ V/m² where it is small.", "Where the asymmetry is near 1, Vzz's sign and axis say little."]}, "run_times": {"this_property": ["r²SCAN single point with electric field gradients (9 atoms, 2,420 k-points): 1.7 min on 4 vCPUs (Intel Xeon).", "r²SCAN single point with electric field gradients on a coarser k-mesh as a check (9 atoms, 1,296 k-points): 28 s on 4 vCPUs (Intel Xeon).", "r²SCAN single point (9 atoms, 588 k-points): 26 s on 4 vCPUs (AMD EPYC).", "Together these used 10 vCPU-minutes."]}}